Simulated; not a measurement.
{"series": "MoO3*, on the clean faces of conductors", "what_changes": "the face", "about": "These values are gathered from the members' own records, and the series may have further members that aren't given here. A pair of members is compared in the methods that have both. The methods disagree on it if two put it in opposite orders, each by more than any stated margin, and it's otherwise too close to tell if one is within that margin. Signs are counted likewise. A percentage is null where the mean size is within the margin. Agreement between methods doesn't show that they're right.", "quantities": [{"quantity": "the energy of MoO3(g) → MoO3*, in eV", "methods_and_checks": ["Plane-wave PAW DFT. rev-vdW-DF2 made the structures and vibrations, from starts that learned potentials proposed, and r²SCAN+rVV10, optB88-vdW and RPBE are single points on those structures. optB88-vdW is close kin to rev-vdW-DF2, so their agreement shows little, and RPBE has no dispersion, so it binds large fragments too weakly. A star marks what is adsorbed. Each fragment is alone in its cell on a clean face, where a film that grows is crowded and rough. Energies are electronic, with no zero-point energy unless they say so. Against 9 binding energies of H, O and small molecules on Ru, Rh and Ir, derived from measurements, the mean absolute error was 0.33 eV (29% of the mean size) in rev-vdW-DF2, 0.49 (43%) in r²SCAN+rVV10, 0.33 (29%) in optB88-vdW and 0.29 (25%) in RPBE. In rev-vdW-DF2, all of them were too strong. RPBE's error is mostly that of NH₃ and two alkanes, which it binds too weakly or not at all. In rev-vdW-DF2, 7 differences between them of over 0.2 eV (0.61 on average) were 25% off, and 100% had the right sign. So rev-vdW-DF2 missed our pass mark (0.2 eV and 25%, with differences under 50% off and 85% right in sign). Trends between faces are barely tested. No measured case had a halogen, a precursor or a large ligand, or was on Mo or a compound. In all 26 whole reactions that were checked against tabulated enthalpies (of metal halides, carbonyls and RuO₄), all four methods put the way from the gaseous precursor to the film too far uphill, by a mean 1.6 to 1.9 eV a molecule (47% to 57% of the mean size). Their spread doesn't show this error, and how it's shared among the steps is unknown."], "members": [{"member": "Mo(110)", "note": "In DFT 1 of its 5 starts didn't stay whole, and the lowest of those became MoO* + 2 O*, so this minimum may be a high and short-lived one, whose energy is no guide to how strongly the face binds it.", "rev-vdW-DF2": -6.17, "r²SCAN+rVV10": -6.71, "optB88-vdW": -6.17, "RPBE": -4.48}, {"member": "Mo(111)", "rev-vdW-DF2": -7.74, "r²SCAN+rVV10": -8.36, "optB88-vdW": -7.78, "RPBE": -6.56}, {"member": "Mo(321)", "rev-vdW-DF2": -7.38, "r²SCAN+rVV10": -7.98, "optB88-vdW": -7.35, "RPBE": -5.88}], "agreement": {"margin": 0.05, "all methods but RPBE": {"on_each_member's_sign": {"agree": 3, "disagree": 0}, "on_each_pair's_order": {"agree": 3, "disagree": 0}}, "all methods": {"on_each_member's_sign": {"agree": 3, "disagree": 0}, "on_each_pair's_order": {"agree": 3, "disagree": 0}}, "r²SCAN+rVV10 against rev-vdW-DF2": {"on_each_member's_sign": {"agree": 3, "disagree": 0}, "on_each_pair's_order": {"agree": 3, "disagree": 0}, "mean_difference": -0.587, "mean_absolute_difference_as_percent_of_the_mean_size": 8.3, "mean_absolute_difference_in_changes_between_members_as_percent_of_their_mean_size": 5.1}, "optB88-vdW against rev-vdW-DF2": {"on_each_member's_sign": {"agree": 3, "disagree": 0}, "on_each_pair's_order": {"agree": 3, "disagree": 0}, "mean_difference": -0.00333, "mean_absolute_difference_as_percent_of_the_mean_size": 0.3, "mean_absolute_difference_in_changes_between_members_as_percent_of_their_mean_size": 4.5}, "RPBE against rev-vdW-DF2": {"on_each_member's_sign": {"agree": 3, "disagree": 0}, "on_each_pair's_order": {"agree": 3, "disagree": 0}, "mean_difference": 1.46, "mean_absolute_difference_as_percent_of_the_mean_size": 20.5, "mean_absolute_difference_in_changes_between_members_as_percent_of_their_mean_size": 32.5}}}]}